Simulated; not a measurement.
{"formula": "Li5VO(PO4)2", "space_group": "Ibam", "property": "refractive index and optical absorption", "method": {"name": "r²SCAN+U by independent particles, moved to HSE06's gap, without excitons, local fields, phonons or spin–orbit coupling", "program": "dft", "known_error": "We have no test on magnets, and in our tests on 54 other crystals with direct gaps over 1.2 eV, it missed the refractive index measured below the gap by 3% on average."}, "notes": ["The onsets share the error of HSE06's gap. In our tests on seven magnetic oxides of Ti or V, HSE06's gap was 0.9 to 2.2 eV wider than the measured one.", "Coordinates of k are in the reciprocal axes of the conventional cell.", "The remaining notes are on the crystal's structure and ground state.", "In our tests on oxides, the gap in r²SCAN with a U missed measured ones by 0.5 eV on average, and was about as often too wide as too narrow.", "r²SCAN+U can choose the wrong magnetic order, or give one to a crystal that really has none.", "With a U, an order of the d orbitals can distort a crystal far more than it really does."], "caution": "Some of these results are doubtful; see the notes after them.", "values": {"refractive_index_at_long_wavelengths": 1.72, "electronic_permittivity": 2.97, "refractive_index_at_589_nm": 1.78, "refractive_index_at_589_nm_by_polarisation": {"along a": 1.65, "along b": 1.66, "along c": 2.04}, "birefringence_at_long_wavelengths": 0.24, "birefringence_at_589_nm": 0.388, "abbe_number": 9.2, "onset_of_direct_absorption_at_1_per_μm_eV": 3.07, "onset_above_band_gap_eV": 0.0, "onset_of_direct_absorption_at_10_per_μm_eV": 3.07, "direct_absorption_at_589_nm_per_μm": 0, "efficiency_of_an_ideal_solar_cell_0.5_μm_thick_by_direct_absorption_percent": 3.2}, "structure": {"cell": {"a": 9.172, "b": 9.192, "c": 7.879}, "sites": [["Li", "4a", 0, 0, 0.25], ["Li", "8f", 0.2752, 0, 0.25], ["Li", "8g", 0, 0.2758, 0.25], ["V", "4d", 0.5, 0, 0], ["P", "8j", 0.2086, 0.2083, 0], ["O", "4b", 0.5, 0, 0.25], ["O", "8j", 0.1237, 0.6807, 0], ["O", "8j", 0.1855, 0.375, 0], ["O", "16k", 0.141, 0.1411, 0.1599]], "relaxed_in": "r²SCAN+U (U = 1 eV on V)", "starting_structure": "a calculated one from the Materials Project"}, "ground_state": {"method": "r²SCAN+U", "program": "dft", "energy_above_hull_meV_per_atom": 50, "magnetic_order": "ferromagnetic", "kind_of_order_is_decided_in_this_method": false}, "notes_on_the_results": {"notes": ["Every transition is moved up by 1.65 eV, which makes the least direct gap 3.07 eV, as in HSE06. That is also its band gap.", "The transition across r²SCAN+U's least direct gap, at a point near k = (0, 0, 0.46), is weak: its Kane energy 2|p|²/m is 0.25 eV, as a mean over polarisations (0.00 along a, 0.00 along b and 0.75 along c). Several states lie at each end, and the Kane energy is summed over those at one end. No transition at that point up to 3.0 eV higher has a mean Kane energy of 1 eV. But absorption is strong just above that gap, so the transition across the least direct gap doesn't describe the edge.", "Some polarisation reaches 1 per μm at 3.07 eV, but from 3.65 to 5.28 eV none does, and only at 5.33 eV do they all. By axis, it is first reached at 5.32 eV along a, 5.33 eV along b and 3.07 eV along c. In between, the strongest absorption falls back to 0.00 per μm, at 4.15 eV.", "Up to 10 eV, the mean ε₂, smoothed, has peaks of 3.7 at 3.2 eV, 0.41 at 5.7 eV, 1.1 at 7.0 eV and 1.6 at 8.2 eV.", "The mean indices, the absorption, its onsets and the efficiency are from n and k averaged over the three principal polarisations, whose permittivities are the eigenvalues of the complex tensor. The electronic permittivity is the mean of those eigenvalues in the static limit, and so needn't be the mean index squared.", "Sunlight (AM1.5G) offers 1.5 mA/cm² above the band gap of 3.07 eV, of which a film 500 nm thick on a mirror, with no reflection at its front, absorbs 1.2. With only the radiative loss of a perfect absorber with that gap, a film's efficiency would be 3.2%. That is as uncertain as the absorption near the edge.", "The shift exceeds the gap that it corrects, so the strength of the absorption near the edge is uncertain. Where that absorption is strong, the index is uncertain too, even at long wavelengths. In a magnet one shift for all transitions is crude, and those within an ion's own shell, which colour many such crystals, are missing.", "The remaining notes are on the crystal's structure and ground state.", "The crystal's structure is within 0.1 Å of space group I4/mcm.", "The crystal's relaxation began in space group I4/mcm with 34 atoms in the primitive cell, and didn't keep that symmetry.", "The magnetic order is undecided, since the lowest states are too close to rank with confidence."]}, "run_times": {"this_property": ["HSE06 single point with band energies (34 atoms, 3×3×3 k-mesh, bands at 8 k-points, spin-polarised): 2.9 min on 16 vCPUs (Intel Xeon).", "r²SCAN+U single point with independent-particle optics, 2 runs (34 atoms, 108 k-points, spin-polarised): 40 s (1 k-point for the optics, 51 empty bands) and 8.8 min (92 empty bands) on 16 vCPUs (AMD EPYC).", "Together these used 3.3 vCPU-hours."]}}